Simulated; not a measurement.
{"formula": "MgHg2Cd2Te5", "space_group": "I-4m2", "property": "Seebeck coefficient against doping and temperature", "of": {"carriers": "holes"}, "method": {"name": "Boltzmann equation at a constant relaxation time, on r²SCAN's bands with spin–orbit coupling and without rVV10", "program": "The DFT code and BoltzTraP2 26.3.1", "known_error": "In our tests on 18 doped crystals with gaps under 1 eV in r²SCAN, it missed 76 measured coefficients by 24 μV/K in the median, and nine in ten by under 100. Our checks add no k-points between the lines that a note describes, so a value can occasionally be off by several times what they show, above all where many bands cross near an edge, as in a supercell."}, "notes": ["The undoped values hang on the gap, and the coefficient above all on the assumption that electrons and holes have the same relaxation time. At 300 K they hold only for a perfect crystal, since a real one's defects can outnumber so few carriers.", "Each mass is that of one parabolic band with as many holes and the same conductivity or Seebeck coefficient. Those are of the holes alone, and count the undoped crystal's own among them.", "The values without an axis are for grains of all orientations side by side.", "While one sign of carrier conducts, the coefficient depends on how the relaxation time changes with energy, and not on its length. The second set of values has scattering in proportion to the density of states, which in doped crystals missed measurements by more, nearly always falling short, and sometimes had the wrong sign.", "The highest power factor is sought among the dopings of 10¹⁷ to 10²¹ per cm³ that give the coefficient the carriers' own sign, and leave the Fermi level within 0.5 eV of the gap.", "Doping only moves the Fermi level in the static crystal's bands, which is crude at 10²¹ per cm³. Phonon drag and polarons are left out, and whether the crystal can be so doped or so heated isn't calculated.", "The remaining notes are on the crystal's structure and ground state.", "The ground state's two gaps alone don't show whether spin–orbit coupling has inverted the bands.", "Without spin–orbit coupling, a narrow gap in r²SCAN+rVV10 of a compound of Sb, Te, Hg or Tl can be too wide as well as too narrow.", "With spin–orbit coupling a gap in r²SCAN+rVV10 is usually too narrow, unless the bands are inverted, so it needn't be nearer the real one than the gap without."], "caution": "Some of these results are doubtful; see the notes after them.", "structure": {"cell": {"a": 4.606, "c": 32.434}, "sites": [["Mg", "2a", 0, 0, 0], ["Hg", "4e", 0, 0, 0.1997], ["Cd", "4e", 0, 0, 0.401], ["Te", "2c", 0, 0.5, 0.25], ["Te", "4f", 0, 0.5, 0.0484], ["Te", "4f", 0, 0.5, 0.6491]], "relaxed_in": "r²SCAN+rVV10", "starting_structure": "a calculated one, made by putting other elements into a structure from the Materials Project or the Crystallography Open Database and relaxing it with the learned potential PET-OMat"}, "values": {"net_doping_per_cm3": [1e+18, 1e+19, 1e+20, 1e+21], "seebeck_coefficient_microvolt_per_K": {"300 K": [455, 267, 111, 29], "600 K": [472, 364, 182, 56], "900 K": [-103, 364, 230, 81]}, "seebeck_coefficient_with_scattering_by_density_of_states_microvolt_per_K": {"300 K": [345, 170, 68, 10], "600 K": [-287, 262, 131, 23], "900 K": [-279, -191, 157, 38]}, "seebeck_coefficient_by_axis_microvolt_per_K": {"a": {"300 K": [459, 273, 120, 27], "600 K": [494, 374, 189, 53], "900 K": [-60, 380, 234, 79]}, "c": {"300 K": [440, 246, 62, 50], "600 K": [360, 314, 128, 80], "900 K": [-235, 260, 194, 98]}}, "conductivity_over_relaxation_time_1e18_per_ohm_m_s": {"300 K": [0.045, 0.43, 3.7, 28], "600 K": [0.041, 0.37, 3.4, 27], "900 K": [0.19, 0.36, 3.2, 26]}, "conductivity_over_relaxation_time_by_axis_1e18_per_ohm_m_s": {"a": {"300 K": [0.054, 0.51, 4.7, 37], "600 K": [0.051, 0.47, 4.5, 36], "900 K": [0.21, 0.47, 4.3, 35]}, "c": {"300 K": [0.028, 0.27, 1.8, 8.1], "600 K": [0.02, 0.17, 1.3, 8.0], "900 K": [0.14, 0.14, 1.1, 7.8]}}, "undoped_seebeck_coefficient_microvolt_per_K": {"300 K": -620, "600 K": -313, "900 K": -209}, "undoped_seebeck_coefficient_with_scattering_by_density_of_states_microvolt_per_K": {"300 K": -769, "600 K": -373, "900 K": -244}, "undoped_seebeck_coefficient_by_axis_microvolt_per_K": {"a": {"300 K": -593, "600 K": -289, "900 K": -186}, "c": {"300 K": -683, "600 K": -375, "900 K": -270}}, "undoped_conductivity_over_relaxation_time_1e18_per_ohm_m_s": {"300 K": 0.00013, "600 K": 0.033, "900 K": 0.25}, "undoped_conductivity_over_relaxation_time_by_axis_1e18_per_ohm_m_s": {"a": {"300 K": 0.00014, "600 K": 0.036, "900 K": 0.27}, "c": {"300 K": 0.00012, "600 K": 0.028, "900 K": 0.21}}, "undoped_carriers_of_each_sign_per_cm3": {"300 K": 320000000000000.0, "600 K": 1e+17, "900 K": 9.3e+17}, "fermi_level_below_the_valence_band_top_eV": {"300 K": [-0.06, 0.0, 0.09, 0.37], "600 K": [-0.2, -0.08, 0.06, 0.36], "900 K": [-0.32, -0.18, 0.02, 0.35]}, "conductivity_mass_in_electron_masses": {"300 K": [0.63, 0.65, 0.76, 1.0], "600 K": [0.76, 0.76, 0.82, 1.0], "900 K": [0.84, 0.84, 0.88, 1.1]}, "seebeck_mass_in_electron_masses": {"300 K": [0.74, 0.78, 0.88, 0.98], "600 K": [0.85, 0.86, 0.88, 0.94], "900 K": [0.88, 0.88, 0.89, 0.94]}, "highest_power_factor_over_relaxation_time_1e10_W_per_m_K2_s": {"300 K": 4.7, "600 K": 12, "900 K": 20}, "doping_at_that_power_factor_per_cm3": {"300 K": 7e+19, "600 K": 2e+20, "900 K": 3e+20}, "seebeck_coefficient_at_that_power_factor_microvolt_per_K": {"300 K": 136, "600 K": 147, "900 K": 144}, "gap_of_these_bands_eV": 0.46}, "ground_state": {"method": "r²SCAN+rVV10", "program": "dft", "energy_above_hull_meV_per_atom": 4, "magnetic_order": "none"}, "notes_on_the_results": {"notes": ["The undoped crystal's own electrons and holes change the coefficient by 10 μV/K or more up to 10¹⁸ per cm³ at 600 K and up to 10¹⁹ at 900 K, and the second set's often at heavier doping and lower temperature too. Those values, of which some even have their sign reversed, hang on the gap, and on giving electrons and holes the same relaxation time. r²SCAN usually makes a gap too narrow. HSE06 gives these bands a gap of 0.77 eV.", "The bands have a gap of 0.46 eV, against a gap of 0.69 eV without spin–orbit coupling.", "The sums count the calculated bands' states within 1.2 eV of the band edges, with BoltzTraP2's limit on the Fermi function's argument (fd._FD_XMAX) set to 60. For the second set, our script finds the mean squared velocity at each energy in bins of 0.005 meV, on up to eight randomly shifted k-meshes.", "BoltzTraP2 interpolated the bands from 316 k-points that symmetry leaves distinct, and misses further points near the edges by about 1 meV. The crystal's lattice planes lie up to 16.2 Å apart, so each k-point near a band edge was put on a line of 16 across the zone, at right angles to those planes. As a check, the sums were repeated with lines of half as many, and with a Fourier series that is smoother from one line to the next, each time with other random shifts. That changes the given tables of Seebeck coefficients and conductivities by 2% or less, with a coefficient's size taken as at least 86 μV/K and at most 500."]}, "run_times": {"this_property": ["r²SCAN single point, 2 runs (10 atoms): 11 s (25 k-points) and 16 s (128 k-points) on 4 vCPUs (Intel Xeon 6975P-C).", "r²SCAN single point with band energies (10 atoms, 81 k-points, bands at 53 k-points): 14 s on 16 vCPUs (Intel Xeon).", "r²SCAN single point with band energies (10 atoms, 81 k-points, bands at 3 k-points): 18 s on 4 vCPUs (Intel Xeon 6975P-C).", "r²SCAN+SOC single point with band energies, 2 runs (10 atoms, 81 k-points): 52 s (bands at 15 k-points) and 3.1 min (bands at 21 k-points) on 4 vCPUs.", "r²SCAN+SOC single point with band energies, 3 runs (10 atoms, 81 k-points): from 43 s (bands at 57 k-points) to 5.0 min (bands at 209 k-points) on 16 vCPUs, summing to 6.5 min.", "BoltzTraP2, band interpolation and Boltzmann transport, 3 runs (10 atoms, 14 bands): from 12 s (316 irreducible k-points) to 18 s (197 irreducible k-points) on 4 vCPUs (AMD EPYC), summing to 47 s.", "Together these used 2.2 vCPU-hours."]}}